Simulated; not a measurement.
{"formula": "Hg4Te3Se", "space_group": "Pmn2_1", "property": "lattice thermal conductivity", "of": {"temperature_K": 600}, "method": {"name": "the phonons' Boltzmann equation with three-phonon, four-phonon and isotope scattering but none by electrons, and wave-like tunnelling between branches, on forces from r²SCAN+rVV10", "program": "The DFT code, phono3py 4.13 and FourPhonon 1.3, with our own scripts for the force constants", "known_error": "In our tests near 300 K, some in PBEsol, crystals that were too anharmonic for this method or had imaginary modes came out at 0.3 to 4 times the measured value."}, "notes": ["Te and Se are ordered here on sites with like surroundings, over which a real sample may mix them at random. The conductivity is the ordered model's. Scattering by disorder is left out, so the disordered alloy's may be several times lower, above all where it mixes unlike masses.", "An element's sites are numbered in the order in which the structure lists them.", "The supercells' electrons are smeared by 0.2 eV, which weakens any anomaly that comes from the Fermi surface.", "Wavevectors q are in the reciprocal axes of the conventional cell.", "The values leave out spin–orbit coupling."], "caution": "Some of these results are doubtful; see the notes after them.", "structure": {"cell": {"a": 9.084, "b": 7.853, "c": 7.461}, "sites": [["Hg", "2a", 0, 0.1489, 0], ["Hg", "2a", 0, 0.8268, 0.4817], ["Hg", "4b", 0.2422, 0.6688, 0.006], ["Te", "2a", 0, 0.1616, 0.6225], ["Te", "4b", 0.2481, 0.3293, 0.1262], ["Se", "2a", 0, 0.8292, 0.1235]], "relaxed_in": "r²SCAN+rVV10", "starting_structure": "a calculated one from the Alexandria database"}, "values": {"conductivity_W_per_m_K": null}, "ground_state": {"method": "r²SCAN+rVV10", "program": "dft", "energy_above_hull_meV_per_atom": 16, "magnetic_order": "none"}, "notes_on_the_results": {"notes": ["The conductivity isn't settled, since in displacements as large as thermal motion's at 600 K the cubic forces are 38.7% of the harmonic ones, and we trust force constants of the lattice at rest only up to 30%. The fitted force constants give no imaginary phonon.", "Its phonons' widths are on average 53.3% of their frequencies, counting none as over 100%, where we trust this perturbation theory only up to 8%. Without four-phonon scattering, whose calculated rates are unsure once they are so high, the mean width would be 9.1%. The solution itself came to 0.25 W/(m K), as a mean over directions. That and the figures below may be far off, and count as no values. In our tests, crystals that were too anharmonic mostly came out at 0.4 to 0.9 times their measured conductivities, but CuI at 4 times. The force constants were fitted to the forces in 86 randomly displaced supercells, without the long-range forces of Born charges, which need a gap.", "By direction, the solution came to 0.25 W/(m K) along a, 0.25 along b and 0.25 along c.", "In r²SCAN+rVV10 the crystal has no gap, or one of under 0.1 eV. Heat that electrons carry, which is most of a good metal's, is left out, and so is their scattering of phonons. In our test, InAs, InSb and black phosphorus, whose calculated gaps are under 0.1 eV, came within 13% of their measured conductivities. Cu, TiC and θ-TaN came within 15% of the lattice's part in published calculations that have that scattering, but W was 4 times as high. Al was about 2 to 3.5 times as high as published even without it. TiN, HfN, TaC and NbC, which were checked for their high values, were 4 to 9 times as high as published lattice parts.", "The heat capacity is 1.24 MJ/(m³ K). In displacements as large as classical thermal motion's, the cubic forces are 39% of the harmonic ones. The strongest bonds set that figure, which says little of a loosely held atom. Over all the modes, most of which carry little heat, the phonons' widths are on average 53.3% of their frequencies, and would be 9.1% without four-phonon scattering. Four-phonon collisions make 68% of the scattering of those that carry the heat.", "Half of the heat is carried by phonons below 56 cm⁻¹, and nine tenths below 75, in a spectrum that reaches 164 and whose widest gap runs from 89 to 109. Half is carried by free paths of over 1.1 nm, in modes that hold 2.2% of the heat capacity. Half is carried by phonons that are faster than 1.6 km/s, and half by those that live longer than 0.72 ps. These medians follow whichever modes still carry the heat, so more scattering can raise them.", "By frequency, 38% of the heat is carried below 50 cm⁻¹, and from there, in steps of 10 cm⁻¹, the shares are 19, 21 and 18%, with 4% above 80. By branch, counted from the lowest at each wavevector, the first 6 carry 4, 2, 1, 1, 1 and 0%, and the other 42 together 91%.", "These are the 8 modes with the largest shares of the heat on this mesh of 441 wavevectors, each with its number of equivalent wavevectors, its frequency, speed and lifetime, and their joint share: branch 17 at q = (2/7, 1/7, 1/3), ×8, 49 cm⁻¹, 2.1 km/s, 1.4 ps, 1.7%; branch 17 at q = (3/7, 1/7, 1/9), ×8, 46 cm⁻¹, 2.2 km/s, 0.96 ps, 1.4%; branch 17 at q = (2/7, 2/7, 2/9), ×8, 49 cm⁻¹, 2.2 km/s, 0.96 ps, 1.3%; branch 17 at q = (3/7, 2/7, 1/9), ×8, 52 cm⁻¹, 2.1 km/s, 1.1 ps, 1.3%; branch 17 at q = (1/7, 1/7, 1/3), ×8, 45 cm⁻¹, 2.2 km/s, 0.86 ps, 1.2%; branch 17 at q = (3/7, 1/7, 2/9), ×8, 51 cm⁻¹, 2.2 km/s, 0.86 ps, 1.2%; branch 17 at q = (3/7, 2/7, 2/9), ×8, 56 cm⁻¹, 2.0 km/s, 0.96 ps, 1.1%; branch 17 at q = (1/7, 2/7, 1/3), ×8, 51 cm⁻¹, 2.1 km/s, 0.90 ps, 1.1%. The modes nearest Γ also stand for the longer waves that the mesh misses, so their shares, and those of the lowest frequencies, depend on the mesh. The four-phonon rates are sampled at random, so the lifetime and share of a mode that is scattered mostly that way can be far off.", "It would be 123% higher without four-phonon scattering, the same with one isotope of each element, and the same by relaxation times, which treat every collision as resisting the flow. Tunnelling between modes gives 77% of it, or 0.19 W/(m K), which is left out of the shares of the heat above. In grains of 100 nm, whose walls scatter every phonon, it is 0.25 W/(m K), or 100% as much. That includes 0.19 W/(m K) of tunnelling, which was calculated again with the walls' scattering added to the modes' widths. Of the heat in those grains, tunnelling aside, half is carried below 56 cm⁻¹ and nine tenths below 75, and the lowest three branches carry 7%. Tunnelling isn't calculated again for the mean values without four-phonon scattering and with one isotope of each element, but is held at 0.19 W/(m K).", "By the fitted force constants, the lowest optical mode at Γ is 6 cm⁻¹, moving the atoms mostly along a, with 80% of its kinetic energy on Hg (43% on Hg3 and 20% on Hg1) and 17% on Te (10% on Te2); and the lowest mode of the waves that double the cell, at q = (0, 1/2, 0), is 3 cm⁻¹, with 81% of its kinetic energy on Hg (30% on Hg2 and 29% on Hg1) and 15% on Te. Under 40 cm⁻¹ the fit can be off by tens of cm⁻¹, and can hide a weak instability. A mode can be low because its atoms are heavy, so these shares needn't show which atom is held most loosely.", "At 600 K its phonons are strongly damped. Heat then also shifts their frequencies, which is left out, and can change the value by a third or more.", "Its harmonic spectrum, by frozen waves, leaves it unsettled whether any mode is imaginary. The lowest came out at 3i cm⁻¹ at q = (0, 1/2, 0).", "The remaining notes are on the crystal's structure and ground state.", "The ground state's bands, in r²SCAN+rVV10, touch or overlap only slightly, and that functional can close a real gap."]}, "run_times": {"this_property": ["Drawing of randomly displaced supercells: 1 s on 4 vCPUs (Intel Xeon).", "r²SCAN+rVV10 single point, 90 runs: from 31 s (48 atoms, 12 k-points) to 3.6 min (80 atoms, 18 k-points) on 16 vCPUs, summing to 1.7 h.", "phono3py and FourPhonon, phonon Boltzmann transport with three-phonon scattering and randomly sampled four-phonon processes, after a fit of force constants to given forces (16 atoms, 441 three-phonon q-points): 5.5 min on 16 vCPUs (AMD EPYC).", "Together these used 29 vCPU-hours."]}}